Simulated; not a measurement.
{"formula": "Nb2Fe3Ir", "space_group": "P6_3/mmc", "property": "electric field gradients and quadrupole couplings", "method": {"name": "r²SCAN", "program": "dft", "known_error": "These runs use the DFT code's usual PAW data, as the ground state did."}, "notes": ["The gradients are for atoms at rest. Vzz is the tensor's principal value of largest size. A coupling is the size of eQVzz/h, for the isotope's tabulated quadrupole moment Q (Stone, IAEA, INDC(NDS)-0833, 2021).", "Spin–orbit coupling is left out, which can move the gradients at and beside Ir. In our tests it moved some heavy elements' by next to nothing, and Bi's in Bi₂Se₃ by over half.", "The gradients are those of the magnetic state, whose order, uneven filling of the orbitals or slight distortion can give a site a gradient or an asymmetry that the structure's symmetry forbids. Where it makes a site's atoms differ, the largest is given. An NQR line leaves out the hyperfine field of that order, which would split it.", "The remaining notes are on the crystal's structure and ground state.", "r²SCAN puts the magnetic metals Cr, Fe and Co too low in energy beside many of their compounds, so one that has been made can seem unstable, most of all where that element is among its competing phases.", "r²SCAN can give a metal moments that are too large, or that the real one lacks, and can choose the wrong order."], "caution": "Some of these results are doubtful; see the notes after them.", "structure": {"cell": {"a": 4.918, "c": 8.184}, "sites": [["Nb", "4f", "1/3", "2/3", 0.0561], ["Fe", "6h", 0.827, 0.654, 0.25], ["Ir", "2a", 0, 0, 0]], "relaxed_in": "r²SCAN", "starting_structure": "a calculated one, made by putting other elements into a structure from the Materials Project or the Crystallography Open Database and relaxing it with the learned potential PET-OMat"}, "values": {"sites": {"Nb": {"Vzz_1e21_V_per_m2": 2.37, "asymmetry": 0.0, "isotope": "93Nb", "quadrupole_coupling_size_MHz": 18.3, "highest_NQR_line_MHz": 3.05}, "Fe": {"Vzz_1e21_V_per_m2": 3.87, "asymmetry": 0.56}, "Ir": {"Vzz_1e21_V_per_m2": 2.56, "asymmetry": 0.0, "Vzz_axis": "along c", "isotope": "191Ir", "quadrupole_coupling_size_MHz": 50.5, "highest_NQR_line_MHz": 25.2}}}, "ground_state": {"method": "r²SCAN", "program": "dft", "energy_above_hull_meV_per_atom": 54, "magnetic_order": "antiferromagnetic"}, "notes_on_the_results": {"notes": ["By Löwdin's projections in the DFT code, Ir's d orbitals hold 7.94 electrons, and dxy + dx²−y² − (dxz + dyz)/2 − dz² is −0.01, with z along the axis of Vzz. These counts move charge from anions to cations, so they compare only between sites with like neighbours, and to about 0.03 electron. A positive imbalance makes Vzz more positive, but uneven p orbitals, which aren't counted, often outweigh it.", "The gradient at Ir is less sure than the known error says.", "At Nb and Fe, a coarser mesh of k-points may change the gradient by up to a quarter, or by 0.04 × 10²¹ V/m² where it is small."]}, "run_times": {"this_property": ["r²SCAN single point with electric field gradients (12 atoms, 1,352 k-points, spin-polarised): 3.8 min on 4 vCPUs (Intel Xeon).", "r²SCAN single point with electric field gradients on a coarser k-mesh as a check (12 atoms, 600 k-points, spin-polarised): 4.1 min on 4 vCPUs (Intel Xeon).", "r²SCAN single point (12 atoms, 600 k-points, spin-polarised): 45 s on 16 vCPUs (AMD EPYC).", "Together these used 44 vCPU-minutes."]}}